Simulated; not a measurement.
{"property": "capture of carriers at a defect's level", "host": "wurtzite GaN", "formula": "GaN", "space_group": "P6_3mc", "defect": "Cd on a site of Ga next to Mn on a site of Ga", "symbol": "Cd_Ga–Mn_Ga", "level": "(0/-1)", "series": ["Capture at the levels of Cd_Ga–Mn_Ga in wurtzite GaN", "Capture at the (0/-1) level of Cd_Ga in wurtzite GaN, alone and with a neighbouring defect", "Capture at the (0/-1) level of Mn_Ga in wurtzite GaN, alone and with a neighbouring defect"], "method": "Every value is calculated by DFT, and not measured, in our plane-wave PAW DFT code. Each is under its method's name: the screened hybrid HSE06; DD-r²SCAN, which is r²SCAN with a share of 1/ε∞ = 0.184 of unscreened exact exchange; the middle-range hybrid HISS; or plain r²SCAN, whose gap is too narrow. The cell has 156 sites, on r²SCAN's lattice, with one mean-value k-point and smooth cutoffs centred on 480 eV (HSE06 and HISS) and 510 eV (DD-r²SCAN and r²SCAN). Each charge's start came from a search of many sites, shapes and spins in r²SCAN and HSE06, on an earlier build. HSE06 relaxed those starts. To find two states that a downhill path joins, one charge's structure is then given the other charge and relaxed. Each method relaxed both states at those spins, and followed each along the line through the minima, with closed shells kept unpolarised. Lower electronic states were searched for at both minima's structures, and not at the other points. The points take a looser SCF tolerance than the default, which moved a test's energy by under 0.2 meV. Where the carrier leaves its orbital on the defect, the difference of the two curves is extended as a straight line. Levels have Kumagai and Oba's correction (Phys. Rev. B 89, 195205), and count from that method's own band edges. The ions beyond the cell are added, as a second vibration that a point charge displaces, to the relaxation energies, Huang–Rhys factors, light, barriers and cross-sections. Cross-sections follow Alkauskas, Yan and Van de Walle (Phys. Rev. B 90, 075202), on each method's anharmonic curves. All take HSE06's electron–phonon coupling with the bands within 26 meV of the edge, uncorrected for the cell's charge, and a point charge's Sommerfeld factor at HSE06's harmonic mean mass. That analysis is by our own code. There is no spin–orbit coupling, dispersion term, vibrational entropy or narrowing of the gap by vibrations.", "lab_check": {"result": "This kind missed most of the marks that were set before it was compared with measurements. Only its levels passed. The figures are HSE06's, mostly for Si, Ge and GaN, and no gate oxide or silicon nitride was checked.", "levels": "Passed in HSE06 and DD-r²SCAN, and missed in the other two. 55 of 57 were found, and missed by 0.13 eV on average (10% of the gap), and by up to 0.67. DD-r²SCAN's missed by 0.13, HISS's by 0.18 and r²SCAN's by 0.28. Differences within a host missed by 0.14 eV, which is 90% of their mean size, though those over 0.2 eV had the right sign in 93% of pairs. The only three in oxides (Ga₂O₃ and ZnO) were all about 0.4 eV too shallow (34 to 71% of their depth). HSE06's gaps of GaN and AlN are 8% too narrow, and the other hybrids' 5 to 16% too wide. Oxides' gaps may be further off.", "relaxation_energies": "Missed. 20 were too large by 0.17 eV on average (53% of the measured mean), as an offset and not a factor, and the other hybrids' were larger still. In GaN about 0.07 eV of that comes from how the measured ones are defined. Changes within a host were good to 28%, and those over 0.1 eV had the right sign in 96% of pairs. Ten phonon energies were 37% too low, largely as they leave out the ions beyond the cell.", "light": "Missed. All 16 energies were too low, by 0.45 eV on average (17%; DD-r²SCAN's missed by 12% and HISS's by 11%) and by up to 1.3 in ZnO, though changes over 0.2 eV within a host all had the right sign. Ten widths in GaN were within 11% on average, but their order was unreliable.", "cross_sections": "Missed badly. 30 of 44 got a value. The 16 that release under three times their relaxation energy were off by a median factor of 10, and by up to 10⁵. The other 14 were off by a median factor of about 6,000, and by up to 10¹⁰ or more, nearly all too low, as were all 7 at attractive centres.", "barriers": "Missed. The cross-sections' own had a value for only 11, which missed by 0.02 eV on average, or as much as their size. Of the 16 classical barriers on the curves, 8 were under 0.1 eV, and the rest were 0.12 to 2.3 eV. So a high barrier or a small cross-section here doesn't show that the real capture is slow."}, "known_error": "A random sample, of 69 levels of 25 defects, was repeated in HSE06 in a cell about twice as large, at one k-point. In gaps over 2 eV the levels moved by 0.3% of the gap on average, the relaxation energies by 1.5% of their mean and the barriers by 5% of theirs. In narrower gaps those were 1.3%, 7% and 27%, the last mostly in a few cases. Cross-sections typically moved under twofold, but at worst by over 10⁵ (in Ge). By the later, fuller set of those repeats, about one in nine distances between the minima, and one in seven Huang–Rhys factors, moved by 10% or more. Searching 26 crossings in all coordinates changed their barriers by about 20% of their mean, and lowered 5 by over 0.1 eV. In a small cell, VASP's HSE06 repeated 172 sums of the two relaxation energies to 0.3% of their mean in the wider gaps, and to 0.5% in the narrower. In one more it ended in another electronic state, and was 55% higher. A barrier that rests on an extended curve is rough. Searching 61 defects again, with three times the random moves, found a lower state at 7 of their 183 stable charges (4%).", "definitions": "Q is the mass-weighted distance along the straight line from the higher charge's minimum (x = 0) to the lower's (x = 1). A charge's relaxation energy is its energy at the other's structure above its own minimum. Its phonon energy is from the cell's curvature along Q about that minimum, and its Huang–Rhys factor counts the phonons in its relaxation. A barrier on the curves is the least classical energy at which the two states meet, with the carrier at its band's edge. Tunnelling or a crossing off the line can make a real activation energy far lower, and a repulsive centre's field adds to it. Marcus's is (released − λ)²/4λ, for the mean relaxation energy λ, where the two are within twofold. A capture is inverted if it releases more than the final charge's relaxation energy. Light's energies are vertical ones, between the level and that band's edge. They're given where they lie in the gap and both charges keep the carrier on the defect, and don't show that it glows. A width is at half height, for a Gaussian. It takes one vibration along the line for all those in the cell, and so is narrower than they would give wherever soft and stiff ones both take part. A cross-section is for direct capture by many phonons alone, into one final structure, and is the coefficient over √(3kT/m), with the density-of-states mass. It leaves out capture through excited or hydrogen-like states, other vibrations, Auger capture and light, so a real one can be far larger. The carrier is taken to be in its band, though many oxides trap holes by themselves. A host's atom between the sites, with an empty site beside it, has sometimes just swung aside by about 1 Å, with its bonds whole. A small v is a vacancy.", "band_gap_eV": {"HSE06": 3.21, "DD-r²SCAN": 3.69, "HISS": 4.06, "r²SCAN": 2.36}, "level_above_valence_band_eV": {"HSE06": 1.3, "DD-r²SCAN": 1.45, "HISS": 1.29, "r²SCAN": 1.22}, "distance_between_the_minima_u½Å": {"HSE06": 1.49, "DD-r²SCAN": 1.49, "HISS": 1.44, "r²SCAN": 1.53}, "longest_move_of_an_atom_Å": {"HSE06": 0.15, "DD-r²SCAN": 0.15, "HISS": 0.15, "r²SCAN": 0.14}, "part_of_each_relaxation_energy_from_ions_beyond_the_cell_eV": 0.14, "states": [{"charge": 0, "net_spin_μB": 3, "structure_in_HSE06": "One Cd lies on a 4-fold site of Ga, with 4 N at 2.16 to 2.26 Å. One Mn lies on a 4-fold site of Ga, with 4 N at 1.78 to 1.94 Å. Those two atoms are 3.21 Å apart.", "relaxation_energy_eV": {"HSE06": 0.59, "DD-r²SCAN": 0.58, "HISS": 0.6, "r²SCAN": 0.55}, "phonon_energy_meV": {"HSE06": 44, "DD-r²SCAN": 43, "HISS": 46, "r²SCAN": 40}, "Huang_Rhys_factor": {"HSE06": 12.0, "DD-r²SCAN": 12.0, "HISS": 12.0, "r²SCAN": 12.0}}, {"charge": -1, "net_spin_μB": 4, "structure_in_HSE06": "One Cd lies on a 4-fold site of Ga, with 4 N at 2.18 to 2.22 Å. One Mn lies on a 4-fold site of Ga, with 4 N at 1.87 to 2.01 Å. Those two atoms are 3.10 Å apart.", "relaxation_energy_eV": {"HSE06": 0.7, "DD-r²SCAN": 0.69, "HISS": 0.75, "r²SCAN": 0.62}, "phonon_energy_meV": {"HSE06": 45, "DD-r²SCAN": 45, "HISS": 48, "r²SCAN": 41}, "Huang_Rhys_factor": {"HSE06": 14.0, "DD-r²SCAN": 14.0, "HISS": 14.0, "r²SCAN": 13.0}}], "electron_capture": {"reaction": "Cd_Ga–Mn_Ga(0) + e⁻ → Cd_Ga–Mn_Ga(-1)", "centre": "neutral", "energy_released_eV": {"HSE06": 1.91, "DD-r²SCAN": 2.24, "HISS": 2.77, "r²SCAN": 1.14}, "barrier_rests_on_an_extended_curve_in": "HISS", "Marcus's_barrier_eV": {"HSE06": 0.62, "DD-r²SCAN": 1.01, "HISS": 1.61, "r²SCAN": 0.13}, "emitted_light_eV": {"HSE06": 1.21, "DD-r²SCAN": 1.55, "HISS": 2.01, "r²SCAN": 0.52}, "its_width_at_0_K_eV": {"HSE06": 0.48, "DD-r²SCAN": 0.48, "HISS": 0.51}, "absorbed_light_that_frees_the_carrier_eV": {"HSE06": 2.51, "DD-r²SCAN": 2.82, "HISS": 3.37, "r²SCAN": 1.69}, "doubts_on_the_cross_section": "The coupling along the line is very weak, as it is where symmetry forbids it, so other vibrations, or a band just past the edge, may carry the capture. The coupling is that of one of several orbitals of nearly the same energy, so the carrier's own may differ. With the coupling at Cd_Ga–Mn_Ga(0) instead, HSE06 gives 2.7e-24 cm².", "direct_multiphonon_cross_section_at_300_K_cm²": {"HSE06": 2.9e-22, "DD-r²SCAN": 2e-24, "HISS": "under 1e-24", "r²SCAN": 4.5e-19}, "in_HSE06": {"coupling_eV_per_u½Å": 0.0012, "coupling_taken_at": "Cd_Ga–Mn_Ga(-1)", "Sommerfeld_factor_at_300_K": 1.0, "coefficient_at_300_K_cm³_per_s": 7.6e-15, "cross_section_cm²": {"150 K": 9.7e-23, "450 K": 1.1e-21}, "its_activation_energy_near_300_K_eV": 0.07}}, "hole_capture": {"reaction": "Cd_Ga–Mn_Ga(-1) + h⁺ → Cd_Ga–Mn_Ga(0)", "centre": "attractive", "energy_released_eV": {"HSE06": 1.3, "DD-r²SCAN": 1.45, "HISS": 1.29, "r²SCAN": 1.22}, "barrier_rests_on_an_extended_curve_in": "HSE06, DD-r²SCAN, HISS and r²SCAN", "Marcus's_barrier_eV": {"HSE06": 0.17, "DD-r²SCAN": 0.26, "HISS": 0.14, "r²SCAN": 0.17}, "emitted_light_eV": {"HSE06": 0.71, "DD-r²SCAN": 0.87, "HISS": 0.69, "r²SCAN": 0.67}, "its_width_at_0_K_eV": {"HSE06": 0.39, "DD-r²SCAN": 0.39, "HISS": 0.4, "r²SCAN": 0.38}, "absorbed_light_that_frees_the_carrier_eV": {"HSE06": 2.0, "DD-r²SCAN": 2.14, "HISS": 2.04, "r²SCAN": 1.84}, "doubts_on_the_cross_section": "An attractive centre often captures much faster through its hydrogen-like states.", "direct_multiphonon_cross_section_at_300_K_cm²": {"HSE06": 1.6e-15, "DD-r²SCAN": 5.8e-17, "HISS": 1.2e-15, "r²SCAN": 1.9e-15}, "its_range_among_the_hybrids_in_decades": 1.4, "in_HSE06": {"coupling_eV_per_u½Å": 0.048, "coupling_taken_at": "Cd_Ga–Mn_Ga(0)", "Sommerfeld_factor_at_300_K": 12.0, "coefficient_at_300_K_cm³_per_s": 1.6e-08, "cross_section_cm²": {"150 K": 1.6e-15, "450 K": 2.4e-15}, "its_activation_energy_near_300_K_eV": 0.02}}, "agreement_between_methods": {"the_level_lies": {"in the gap's lower half": "HSE06, DD-r²SCAN and HISS", "in the gap's upper half": "r²SCAN"}, "the_lower_barrier_on_the_curves_is": {"the hole's": "HSE06, DD-r²SCAN and HISS", "the electron's": "r²SCAN"}, "the_electron's_capture_is": {"inverted": "HSE06, DD-r²SCAN, HISS and r²SCAN"}, "the_hole's_capture_is": {"inverted": "HSE06, DD-r²SCAN, HISS and r²SCAN"}, "range_of_λ_among_the_hybrids_as_percent_of_its_mean": 6}, "atoms_in_HSE06": {"orbital_that_takes_the_carrier": "By Löwdin's projections at x = 0.5 and one k-point, which can make like atoms differ, it has 38% on Mn1 (mostly d), 22% on N2 (mostly p) and 17% on N1 (mostly p), and 2% on the half of the atoms that is furthest from the defect.", "bonds_and_near_distances_that_change_most_Å_from_0_to_-1": ["N2–Mn1 1.887 → 2.010", "N1–Mn1 1.784 → 1.870", "Ga1–N2 2.005 → 1.923", "N3–Mn1 1.934 → 2.000", "N4–Mn1 1.936 → 2.001", "Ga2–N1 1.965 → 1.902"], "columns": "atom | place at x = 0, in Å from the defect's middle | move to x = 1, in Å | moments at x = 0 and 1, in μB | Bader charges likewise", "nearest_atoms": ["Cd1 | 0.80 0.46 1.31 | -0.04 -0.02 -0.03 | 0.00 0.01 | 1.02 1.00", "Mn1 | -0.80 -0.46 -1.31 | 0.03 0.02 0.04 | 2.93 3.67 | 1.65 1.55", "N1 | -1.01 -0.58 0.46 | -0.05 -0.03 0.12 | -0.07 -0.02 | -1.43 -1.55", "N2 | 0.76 0.43 -1.88 | 0.11 0.06 -0.08 | -0.06 0.06 | -1.55 -1.70", "N3 | -2.37 0.51 -1.90 | -0.04 0.01 0.00 | 0.04 0.04 | -1.63 -1.67", "N4 | -0.75 -2.31 -1.90 | -0.01 -0.04 0.00 | 0.04 0.04 | -1.64 -1.67", "N5 | 0.80 0.46 3.47 | -0.01 0.00 -0.01 | 0.00 -0.01 | -1.65 -1.65", "N6 | 0.80 2.51 0.60 | 0.01 0.00 -0.01 | 0.00 0.00 | -1.65 -1.66", "N7 | 2.57 -0.56 0.60 | 0.00 0.01 -0.01 | 0.00 0.00 | -1.65 -1.66", "Ga1 | 0.80 0.46 -3.88 | 0.03 0.02 0.00 | 0.01 0.01 | 1.68 1.69", "Ga2 | -2.44 0.49 1.28 | -0.01 -0.03 0.03 | 0.01 0.02 | 1.69 1.69"]}, "curves_in_HSE06": {"columns": "x | Q in u½Å | the cell's energy in eV above its own minimum, of Cd_Ga–Mn_Ga(0) | of Cd_Ga–Mn_Ga(-1). Brackets mark a point that the curve leaves out, as one charge's electrons are changing their state there or before it, and a dash one that wasn't obtained.", "points": ["-2.07 | -3.09 | 2.612 | –", "-1.55 | -2.31 | 1.414 | (3.754)", "-1.05 | -1.56 | 0.617 | 2.408", "-0.54 | -0.80 | 0.154 | 1.339", "0.00 | 0.00 | 0.000 | 0.556", "0.25 | 0.37 | 0.031 | 0.309", "0.50 | 0.74 | 0.120 | 0.136", "0.75 | 1.12 | 0.262 | 0.033", "1.00 | 1.49 | 0.451 | 0.000", "1.51 | 2.25 | (0.916) | 0.133", "2.09 | 3.11 | – | 0.586", "2.70 | 4.02 | – | 1.382", "3.38 | 5.03 | – | 2.580"]}, "host_crystal": {"primitive_cell_Å": ["3.1839 0.0000 0.0000", "-1.5920 2.7574 0.0000", "0.0000 0.0000 5.1846"], "supercell_matrix": [[3, -1, 1], [-2, -3, 2], [1, -2, -2]], "nearest_image_Å": 12.6, "means_over_directions_in_r²SCAN": {"optical_permittivity": 5.43, "static_permittivity": 9.95, "mean_longitudinal_optical_phonon_meV": 91}, "masses_of_one_band_and_valley_in_HSE06": {"electron": {"density_of_states": 0.2, "harmonic_mean": 0.2}, "hole": {"density_of_states": 1.4, "harmonic_mean": 0.51}}}, "run_times": ["HSE06 relaxation and search for lower electronic states in our DFT code, 3 runs (156 atoms): 36 to 48 s each on one H100.", "HSE06 in our DFT code: both charges' relaxations, the points of both curves, and the searches for lower electronic states (156 atoms): 309 s on one H100.", "HSE06 relaxation of the perfect supercell, and band edges in the primitive cell, in our DFT code (156 atoms): 19 s on one H200.", "HSE06 electron–phonon couplings with the band edges in our DFT code (156 atoms): 173 s on one H100.", "DD-r²SCAN in our DFT code: both charges' relaxations, the points of both curves, and the searches for lower electronic states (156 atoms): 302 s on one H100.", "DD-r²SCAN relaxation of the perfect supercell, and band edges in the primitive cell, in our DFT code (156 atoms): 17 s on one H200.", "HISS in our DFT code: both charges' relaxations, the points of both curves, and the searches for lower electronic states (156 atoms): 377 s on one H100.", "HISS relaxation of the perfect supercell, and band edges in the primitive cell, in our DFT code (156 atoms): 28 s on one H200.", "r²SCAN in our DFT code: both charges' relaxations, the points of both curves, and the searches for lower electronic states (156 atoms): 1,546 s on 32 vCPUs (AMD EPYC 9755).", "r²SCAN relaxation of the perfect supercell, and band edges in the primitive cell, in our DFT code (156 atoms): 12 s on one H200."]}